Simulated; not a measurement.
{"material": "amorphous SiO₂/largely crystalline HfO₂ with an oxide layer of 75% Ta and 25% Dy", "family": "dipole layers between amorphous silica and largely crystalline hafnia", "design": {"dopant": "Dy", "codopant": "Ta", "share": 75}, "added_cations_1e14_per_cm2": {"Dy": 1.81, "Ta": 5.44}, "method": "Learned potentials made this structure. NEP89 quenched the two films, and PET-MAD relaxed them, and then, with every mass set to 25 u, melted the middle of the stack at 5000 K, held it at 3200 K for 4.5 ps, cooled it to 1400 K in 9 ps and then to 100 K, and relaxed it. r²SCAN in our DFT code at 500 eV (PAW, Γ point, dipole correction) then relaxed it for up to 12 steps, towards 0.12 eV/Å. Atoms tagged 0 stayed where the potentials put them, and those tagged 2 moved as one body. The undoped stacks' and crystalline oxides' values were calculated beforehand in our DFT code, with the same PAW files. A threshold shift is the vacuum step of a blank, which is the same stack with a layer of HfO₂, less this stack's. The learned potential is poor for open 4f shells, so it melted Y in place of Dy, and only the DFT relaxation tells the two apart. There Dy is trivalent, with its 4f electrons held in the core, so their levels are left out of the gap.", "check_against_measurements": "This method missed its check: for six elements, differences between mean shifts were 0.32 V off, where 0.25 was allowed and predicting no change gives 0.44. That supports a large change's direction, and not its size. The other quantities are unchecked. Measured with Dy alone, in other stacks: about −0.25 V from a 1 nm cap, of which an unknown share reached the interface (Van Elshocht et al., Journal of Vacuum Science and Technology B 27, 209, 2009).", "limits": "There is no silicon channel, gate metal or fixed charge, and the layer was put at the interface by hand. The potentials have no explicit long-range electrostatics. PET-MAD's energies favour large dipoles more than r²SCAN's do, so it probably exaggerates differences between layers. The slab's free faces can set its gap. The melt's height is fixed by an assumed volume for each oxide, which the added thickness mostly repeats.", "note": "This is one small glass. Its step scatters from glass to glass by 0.6 to 1.2 V, depending on the layer, so only the mean of many is a prediction. A state's shares are as our DFT code divides it among the atoms, and another division would give other shares.", "caution": "Some of these results are doubtful; see the notes after them.", "zero_of_the_shifts": "The blank only adds HfO₂ to HfO₂, which should shift nothing, yet its vacuum step lies 0.26 ± 0.05 V from that of the stack with no layer, for an unknown cause. So the zero of these shifts is unsure by about that much, and those from the blank were mostly more negative than the measured ones. This layer's mean shift is negative from the blank and positive from the stack with no layer, so the calculation doesn't show which way it moves a threshold.", "threshold_shift_of_all_cells_V": {"mean": -0.129, "standard_error": 0.079, "cells": 127, "mean_from_the_stack_with_no_layer": 0.136}, "r2SCAN": {"vacuum_step_hafnia_less_silica_eV": -0.632, "slab_gap_eV": 3.753, "highest_filled_state_shares": {"O": 0.96, "Si": 0.0, "Hf": 0.02, "Ta": 0.02, "Dy": 0.0}, "lowest_empty_state_shares": {"O": 0.35, "Si": 0.0, "Hf": 0.06, "Ta": 0.59, "Dy": 0.0}, "threshold_shift_V": -0.956, "largest_force_left_eV_per_angstrom": 0.117, "dopants": {"Dy": {"effective_coordination_number": 5.06, "oxygen_bond_angstrom": 2.251, "share_of_its_oxygens_on_Si": 0.45, "share_of_its_oxygens_on_Hf": 0.36}, "Ta": {"effective_coordination_number": 4.9, "oxygen_bond_angstrom": 1.932, "share_of_its_oxygens_on_Si": 0.25, "share_of_its_oxygens_on_Hf": 0.42}}, "Si_O_Si_bridges": 43, "oxygens_on_one_Si": 9, "O_O_bonds": 0}, "structure_from_the_learned_potentials": {"cell_angstrom": [10.5, 10.5, 30.0], "elements": "O Si O O Si O O O O O O O Si Si O O Si Si O O Si O O O O O O Si Si O Si Si O Si Si Si O Si O O O Si Si O O O O O Si Si O O Si Si O O O O O O Si O O O O Si O O O O Si O O O O Hf O O Hf O O O O O O O Hf O O O O O O Hf O O O O Hf O O O Hf Hf O O Hf Hf O O O O O O O O Hf O Hf O Hf Hf O Hf O Hf O Hf O Hf Hf O Hf O O Hf O Hf Hf O O Hf O Hf O Ta O Ta O O O O O O Dy O O O O O O Dy O Ta O Ta O Ta Ta O", "tags": "11101010001001110000010010011111101100010101111100010010000101001011001012222211221111222121212211221211112221111112122212222121211121212221121111111111111111111111111111", "positions_angstrom": [[4.065, 4.914, 10.728], [1.876, 7.458, 11.914], [10.411, 1.749, 10.711], [10.174, 3.996, 5.406], [8.16, 2.252, 13.74], [6.128, 1.006, 5.884], [5.606, 1.236, 10.355], [4.032, 7.667, 8.507], [0.287, 7.834, 7.722], [8.171, 8.088, 8.071], [4.98, 0.517, 12.703], [9.475, 1.37, 5.797], [5.433, 10.312, 6.778], [3.231, 4.175, 9.682], [9.922, 8.56, 10.021], [9.268, 10.282, 11.826], [9.619, 8.668, 8.471], [2.504, 10.096, 7.04], [2.319, 4.42, 5.784], [2.261, 8.677, 6.237], [0.765, 8.012, 6.177], [6.957, 7.042, 10.128], [1.303, 0.606, 6.667], [10.314, 9.224, 5.566], [7.852, 6.2, 15.278], [5.412, 8.695, 6.46], [7.575, 3.194, 5.708], [0.897, 4.987, 13.139], [5.32, 10.384, 11.28], [8.575, 7.799, 12.113], [7.016, 7.766, 11.597], [8.941, 1.15, 11.066], [10.226, 4.236, 10.009], [4.936, 7.294, 7.203], [8.799, 4.962, 14.849], [0.611, 3.175, 10.832], [6.409, 2.52, 8.01], [6.594, 1.3, 9.071], [6.242, 6.45, 7.65], [2.082, 3.157, 10.081], [8.523, 5.543, 8.63], [9.762, 8.765, 11.615], [10.264, 0.127, 6.451], [8.088, 1.173, 9.687], [0.733, 3.547, 12.398], [3.164, 7.288, 12.81], [6.148, 6.883, 12.563], [6.576, 9.348, 11.394], [9.132, 2.937, 6.114], [0.816, 5.0, 6.038], [6.099, 10.469, 8.261], [2.228, 7.76, 10.345], [6.217, 2.586, 6.385], [9.75, 4.507, 8.503], [1.091, 6.004, 11.91], [9.269, 3.171, 7.718], [0.504, 5.069, 7.636], [4.152, 6.164, 6.326], [0.719, 6.55, 5.474], [4.148, 9.503, 10.596], [3.755, 4.588, 6.557], [2.199, 4.998, 14.118], [2.544, 9.824, 8.632], [3.454, 4.271, 8.121], [0.686, 8.516, 12.337], [7.463, 6.754, 8.643], [4.651, 3.188, 13.412], [8.089, 2.013, 12.153], [3.888, 0.28, 6.637], [4.923, 3.544, 6.058], [3.264, 8.682, 9.538], [9.679, 10.195, 7.914], [3.982, 2.525, 18.826], [2.685, 2.485, 22.574], [10.459, 2.477, 22.769], [4.089, 7.726, 23.064], [2.717, 0.728, 24.525], [7.969, 0.728, 24.526], [10.475, 4.243, 19.417], [6.503, 7.734, 20.722], [10.453, 5.973, 22.773], [7.963, 4.227, 24.54], [3.827, 4.238, 20.848], [9.189, 2.559, 18.906], [1.239, 0.898, 20.348], [4.085, 5.995, 18.922], [9.336, 4.224, 23.065], [2.713, 4.225, 24.535], [0.278, 0.722, 24.584], [9.028, 4.169, 20.984], [2.676, 5.971, 22.577], [0.986, 5.967, 18.953], [7.926, 5.971, 22.579], [7.637, 6.041, 20.496], [7.936, 2.487, 22.579], [10.46, 9.471, 22.765], [8.867, 5.478, 18.915], [3.803, 9.518, 19.371], [1.427, 2.476, 24.157], [7.966, 7.724, 24.53], [1.315, 7.738, 20.69], [5.524, 7.731, 24.594], [5.029, 7.889, 19.132], [10.171, 0.557, 18.974], [1.59, 3.193, 18.69], [6.515, 4.31, 20.261], [4.089, 4.228, 23.064], [6.678, 2.479, 24.161], [5.206, 9.476, 22.772], [6.262, 9.614, 18.923], [6.476, 0.776, 20.836], [3.063, 4.357, 16.953], [9.098, 7.559, 20.818], [6.549, 4.416, 17.354], [6.709, 6.756, 18.45], [0.274, 7.725, 24.589], [5.146, 4.262, 18.782], [5.529, 0.728, 24.587], [9.341, 7.722, 23.061], [5.522, 4.227, 24.593], [7.586, 9.504, 20.476], [4.095, 0.729, 23.06], [2.714, 7.724, 24.532], [6.673, 5.976, 24.164], [5.21, 2.48, 22.772], [7.735, 2.453, 20.45], [5.202, 5.979, 22.778], [2.229, 9.552, 20.5], [2.684, 9.475, 22.576], [2.536, 6.01, 20.452], [10.335, 7.734, 19.126], [8.028, 3.852, 13.968], [1.426, 9.472, 24.157], [9.028, 0.781, 20.836], [7.936, 9.475, 22.577], [2.532, 2.622, 20.476], [0.272, 4.223, 24.591], [9.346, 0.724, 23.059], [6.676, 9.476, 24.159], [3.778, 0.925, 20.948], [6.52, 2.113, 18.713], [1.422, 5.971, 24.161], [8.989, 9.423, 19.064], [5.055, 0.692, 19.351], [3.29, 0.469, 17.402], [7.985, 6.078, 17.215], [9.505, 1.654, 14.396], [2.972, 5.774, 15.699], [0.975, 9.362, 18.79], [4.634, 5.91, 15.1], [4.328, 2.261, 15.988], [9.34, 7.336, 17.33], [1.607, 2.318, 15.467], [1.235, 9.918, 15.579], [4.565, 5.584, 12.869], [4.045, 10.313, 14.931], [4.49, 8.439, 17.164], [2.366, 7.49, 16.062], [3.847, 7.582, 20.923], [1.255, 4.251, 20.942], [6.888, 1.695, 14.665], [7.758, 2.529, 16.99], [9.056, 4.347, 16.378], [4.951, 1.64, 14.286], [9.198, 0.748, 16.915], [0.241, 0.946, 15.764], [0.966, 1.278, 17.526], [2.653, 2.356, 17.092], [3.191, 9.406, 16.257], [10.148, 5.361, 14.078]]}, "structure_after_r2SCAN": {"cell_angstrom": [10.5, 10.5, 30.0], "elements": "O Si O O Si O O O O O O O Si Si O O Si Si O O Si O O O O O O Si Si O Si Si O Si Si Si O Si O O O Si Si O O O O O Si Si O O Si Si O O O O O O Si O O O O Si O O O O Si O O O O Hf O O Hf O O O O O O O Hf O O O O O O Hf O O O O Hf O O O Hf Hf O O Hf Hf O O O O O O O O Hf O Hf O Hf Hf O Hf O Hf O Hf O Hf Hf O Hf O O Hf O Hf Hf O O Hf O Hf O Ta O Ta O O O O O O Dy O O O O O O Dy O Ta O Ta O Ta Ta O", "tags": "11101010001001110000010010011111101100010101111100010010000101001011001012222211221111222121212211221211112221111112122212222121211121212221121111111111111111111111111111", "positions_angstrom": [[4.005, 5.015, 10.711], [1.809, 7.511, 11.894], [10.383, 1.791, 10.776], [10.174, 3.996, 5.406], [7.997, 2.408, 13.688], [6.128, 1.006, 5.884], [5.588, 1.239, 10.336], [4.032, 7.667, 8.507], [0.287, 7.834, 7.722], [8.171, 8.088, 8.071], [4.929, 0.575, 12.68], [9.475, 1.37, 5.797], [5.433, 10.312, 6.778], [3.201, 4.222, 9.683], [9.895, 8.602, 10.027], [9.194, 10.33, 11.841], [9.619, 8.668, 8.471], [2.504, 10.096, 7.04], [2.319, 4.42, 5.784], [2.261, 8.677, 6.237], [0.765, 8.012, 6.177], [6.949, 7.06, 10.121], [1.303, 0.606, 6.667], [10.314, 9.224, 5.566], [7.654, 6.355, 15.19], [5.412, 8.695, 6.46], [7.575, 3.194, 5.708], [0.783, 5.08, 13.166], [5.288, 10.402, 11.278], [8.544, 7.831, 12.108], [6.987, 7.792, 11.587], [8.897, 1.206, 11.087], [10.204, 4.253, 10.015], [4.936, 7.294, 7.203], [8.613, 5.118, 14.799], [0.584, 3.22, 10.874], [6.409, 2.52, 8.01], [6.594, 1.3, 9.071], [6.242, 6.45, 7.65], [2.058, 3.212, 10.124], [8.523, 5.543, 8.63], [9.715, 8.822, 11.618], [10.264, 0.127, 6.451], [8.087, 1.188, 9.682], [0.671, 3.632, 12.43], [3.09, 7.349, 12.799], [6.112, 6.903, 12.542], [6.547, 9.374, 11.39], [9.132, 2.937, 6.114], [0.816, 5.0, 6.038], [6.099, 10.469, 8.261], [2.189, 7.768, 10.324], [6.217, 2.586, 6.385], [9.75, 4.507, 8.503], [0.981, 6.086, 11.928], [9.269, 3.171, 7.718], [0.504, 5.069, 7.636], [4.152, 6.164, 6.326], [0.719, 6.55, 5.474], [4.123, 9.502, 10.606], [3.755, 4.588, 6.557], [2.075, 5.118, 14.159], [2.544, 9.824, 8.632], [3.454, 4.271, 8.121], [0.656, 8.604, 12.314], [7.463, 6.754, 8.643], [4.49, 3.284, 13.312], [7.984, 2.091, 12.111], [3.888, 0.28, 6.637], [4.923, 3.544, 6.058], [3.254, 8.678, 9.538], [9.679, 10.195, 7.914], [3.694, 2.728, 18.791], [2.31, 2.734, 22.51], [10.084, 2.726, 22.705], [3.714, 7.975, 23.0], [2.342, 0.977, 24.461], [7.594, 0.977, 24.462], [10.154, 4.474, 19.328], [6.154, 7.954, 20.664], [10.078, 6.222, 22.709], [7.588, 4.476, 24.476], [3.469, 4.493, 20.773], [8.878, 2.791, 18.841], [0.915, 1.153, 20.285], [3.726, 6.261, 18.859], [8.961, 4.472, 23.001], [2.338, 4.474, 24.471], [-0.097, 0.971, 24.52], [8.676, 4.422, 20.912], [2.301, 6.22, 22.513], [0.632, 6.214, 18.892], [7.551, 6.22, 22.515], [7.294, 6.247, 20.418], [7.561, 2.736, 22.515], [10.084, 9.72, 22.702], [8.498, 5.635, 18.821], [3.48, 9.748, 19.29], [1.052, 2.725, 24.093], [7.591, 7.973, 24.466], [0.957, 7.99, 20.634], [5.149, 7.98, 24.53], [4.713, 8.119, 19.101], [9.861, 0.811, 18.921], [1.312, 3.468, 18.596], [6.159, 4.533, 20.157], [3.714, 4.476, 23.0], [6.303, 2.728, 24.097], [4.83, 9.725, 22.709], [5.952, 9.837, 18.88], [6.139, 1.01, 20.802], [3.017, 4.526, 16.974], [8.735, 7.792, 20.733], [6.244, 4.62, 17.278], [6.371, 6.952, 18.386], [-0.101, 7.974, 24.525], [4.774, 4.525, 18.663], [5.154, 0.976, 24.523], [8.966, 7.971, 22.998], [5.147, 4.476, 24.529], [7.265, 9.729, 20.417], [3.72, 0.978, 22.997], [2.339, 7.973, 24.468], [6.298, 6.225, 24.101], [4.835, 2.729, 22.708], [7.396, 2.701, 20.381], [4.827, 6.228, 22.714], [1.914, 9.791, 20.434], [2.308, 9.724, 22.512], [2.172, 6.257, 20.392], [10.004, 8.003, 19.073], [7.862, 4.015, 13.875], [1.05, 9.721, 24.093], [8.688, 1.028, 20.769], [7.56, 9.724, 22.513], [2.198, 2.864, 20.413], [-0.104, 4.472, 24.527], [8.971, 0.972, 22.995], [6.301, 9.725, 24.095], [3.428, 1.148, 20.887], [6.239, 2.288, 18.637], [1.047, 6.22, 24.097], [8.679, 9.68, 19.009], [4.754, 0.914, 19.317], [3.072, 0.675, 17.316], [7.661, 6.275, 17.144], [9.341, 1.829, 14.35], [2.851, 5.951, 15.696], [0.662, 9.608, 18.731], [4.502, 6.08, 15.074], [4.131, 2.417, 15.895], [8.995, 7.552, 17.298], [1.392, 2.54, 15.436], [1.018, 10.111, 15.54], [4.481, 5.664, 12.863], [3.824, 10.472, 14.844], [4.263, 8.652, 17.104], [2.19, 7.663, 15.967], [3.474, 7.844, 20.864], [0.898, 4.479, 20.871], [6.72, 1.87, 14.617], [7.47, 2.727, 16.935], [8.798, 4.516, 16.336], [4.785, 1.758, 14.225], [8.976, 0.985, 16.875], [0.041, 1.146, 15.742], [0.763, 1.482, 17.503], [2.442, 2.539, 17.05], [2.967, 9.592, 16.184], [10.012, 5.451, 14.081]]}, "notes_on_the_results": {"known_limit": "Where our DFT code holds a lanthanide's 4f shell in the core, it uses pslibrary's PAW files with an added f projector. That projector was set by agreement with VASP, so a repeat in VASP isn't wholly independent. "}, "run_times": ["melt and quench of 2 cells with the learned potential PET-MAD, 64 runs (170 atoms): 2,599 to 6,915 s each on 4 vCPUs (AMD EPYC, Intel Xeon).", "r²SCAN relaxation in our DFT code, 128 runs (170 atoms): 125 to 1,267 s each on 16 vCPUs (AMD EPYC, Intel Xeon).", "HSE06 single point in our DFT code, 4 runs (170 atoms): 543 to 1,200 s each on 16 vCPUs (AMD EPYC, Intel Xeon)."]}